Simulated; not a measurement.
{"formula": "CuCr2O4", "space_group": "I4_1/amd", "property": "band gap", "method": {"name": "HSE06, without phonons or spin–orbit coupling", "program": "dft", "known_error": "In our tests on 44 magnetic insulators of 3d metals, HSE06 missed the measured gap, mostly an edge of absorption, by 0.7 eV on average, and was usually too wide."}, "notes": ["The least direct gap is taken within one spin.", "HSE06's band edges were sought on its k-mesh, at points where the ground state's bands lie at or near their edges, and where its own levels pointed to a narrower gap. So a place that symmetry doesn't fix is usually taken from those bands, and is only rough.", "HSE06 can hold up moments and open a false gap in a compound that is really a metal, as many with one d electron or a mixed valence are.", "Coordinates of k are in the reciprocal axes of the conventional cell.", "The remaining notes are on the crystal's structure and ground state.", "r²SCAN binds monovalent Cu in oxides too weakly against divalent Cu and the metal, by about 0.1 eV for each Cu atom in our test against measurement. So it makes Cu₂O unstable against CuO and Cu, though the real one is stable.", "r²SCAN+U can choose the wrong magnetic order, or give one to a crystal that really has none."], "structure": {"origin_choice": 2, "cell": {"a": 6.034, "c": 7.817}, "sites": [["Cu", "4a", 0, 0.75, 0.125], ["Cr", "8d", 0, 0, 0.5], ["O", "16h", 0, 0.0357, 0.2483]], "relaxed_in": "r²SCAN+U (U = 1 eV on Cr)", "starting_structure": "a measured one from the Crystallography Open Database"}, "values": {"band_gap_eV": 2.12, "gap_type": "indirect", "valence_top_at": "near k = (0.35, 0.35, 0.38)", "conduction_bottom_at": "Γ", "least_direct_gap_eV": 2.25, "least_direct_gap_at": "near k = (0.29, 0.29, 0)", "sizes_of_the_largest_moments_within_atomic_spheres_μB": {"Cr": 2.46, "Cu": 0.74}}, "measured": ["Measured: ordered moment 2.61 μB (for Cr, the total of its ferrimagnetic and antiferromagnetic components, at 2 K, by neutron diffraction, on a powder).", "Measured: ordered moment 0.85 μB (for Cu, at 2 K, by neutron diffraction, on a powder)."], "ground_state": {"method": "r²SCAN+U", "program": "dft", "energy_above_hull_meV_per_atom": 15, "band_gap_eV": 0.13, "magnetic_order": "ferrimagnetic"}, "notes_on_the_results": {"notes": ["Both edges belong to the majority spin."]}, "run_times": {"this_property": ["HSE06 single point with band energies, 3 runs (14 atoms, 75 k-points, spin-polarised): from 99 s (bands at 2 k-points) to 3.8 min (bands at 17 k-points) on 16 vCPUs (AMD EPYC), summing to 7.3 min."]}}